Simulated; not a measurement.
{"series": "Fe on Ga's site in different crystals, at a charge of +2, as a scatterer of heat", "what_changes": "the host, in order of its own conductivity", "about": "These values are gathered from the members' own records, and the series may have further members that aren't given here. A pair of members is compared in the methods that have both. The methods disagree on it if two put it in opposite orders, each by more than any stated margin, and it's otherwise too close to tell if one is within that margin. Signs are counted likewise. A percentage is null where the mean size is within the margin. Agreement between methods doesn't show that they're right.", "quantities": [{"quantity": "the thermal resistivity that 1e20 defects per cm³ add at 300 K, in m K/kW", "methods_and_checks": ["Each value is from VASP's force constants in that method, our T-matrix for one defect, and phono3py's Boltzmann equation, with our own sum over the three lowest branches. HSE06 and PBEsol take part of their force constants from r²SCAN, so the three aren't independent. Scattering by free carriers is left out, and for dopants that give them the measured added resistivity is typically four times r²SCAN's. For other impurities r²SCAN's is typically off by a factor of 1.6, either way. Both missed our pass mark of 1.5. Defects nearly always lower the conductivity, so the tally of signs says little here."], "members": [{"member": "α-Ga2O3", "r²SCAN": 6.35, "HSE06": 6.97, "PBEsol": 6.88}, {"member": "β-Ga2O3", "note": "It's at 4i (0.3412, 0, 0.1853).", "r²SCAN": 7.2, "HSE06": 7.38, "PBEsol": 8.21}], "agreement": {"all methods": {"on_each_member's_sign": {"agree": 2, "disagree": 0}, "on_each_pair's_order": {"agree": 1, "disagree": 0}}, "HSE06 against r²SCAN": {"on_each_member's_sign": {"agree": 2, "disagree": 0}, "on_each_pair's_order": {"agree": 1, "disagree": 0}, "mean_difference": 0.4, "mean_absolute_difference_as_percent_of_the_mean_size": 5.9, "mean_absolute_difference_in_changes_between_members_as_percent_of_their_mean_size": 51.8}, "PBEsol against r²SCAN": {"on_each_member's_sign": {"agree": 2, "disagree": 0}, "on_each_pair's_order": {"agree": 1, "disagree": 0}, "mean_difference": 0.77, "mean_absolute_difference_as_percent_of_the_mean_size": 11.4, "mean_absolute_difference_in_changes_between_members_as_percent_of_their_mean_size": 56.5}}}, {"quantity": "the fall in the conductivity, as a mean over directions, at 300 K with 1e20 defects per cm³, in per cent", "methods_and_checks": ["Each value is from VASP's force constants in that method, our T-matrix for one defect, and phono3py's Boltzmann equation, with our own sum over the three lowest branches. HSE06 and PBEsol take part of their force constants from r²SCAN, so the three aren't independent. Scattering by free carriers is left out, and for dopants that give them the measured added resistivity is typically four times r²SCAN's. For other impurities r²SCAN's is typically off by a factor of 1.6, either way. Both missed our pass mark of 1.5. Defects nearly always lower the conductivity, so the tally of signs says little here."], "members": [{"member": "α-Ga2O3", "r²SCAN": 9.3, "HSE06": 9.2, "PBEsol": 9.4}, {"member": "β-Ga2O3", "note": "It's at 4i (0.3412, 0, 0.1853).", "r²SCAN": 12.0, "HSE06": 10.8, "PBEsol": 12.4}], "agreement": {"margin": 1.0, "all methods": {"on_each_member's_sign": {"agree": 2, "disagree": 0}, "on_each_pair's_order": {"agree": 1, "disagree": 0}}, "HSE06 against r²SCAN": {"on_each_member's_sign": {"agree": 2, "disagree": 0}, "on_each_pair's_order": {"agree": 1, "disagree": 0}, "mean_difference": -0.65, "mean_absolute_difference_as_percent_of_the_mean_size": 6.1, "mean_absolute_difference_in_changes_between_members_as_percent_of_their_mean_size": 40.7}, "PBEsol against r²SCAN": {"on_each_member's_sign": {"agree": 2, "disagree": 0}, "on_each_pair's_order": {"agree": 1, "disagree": 0}, "mean_difference": 0.25, "mean_absolute_difference_as_percent_of_the_mean_size": 2.3, "mean_absolute_difference_in_changes_between_members_as_percent_of_their_mean_size": 11.1}}}, {"quantity": "the guest's mean stiffness against being moved alone, as a change in per cent from that of the atom that it replaces", "methods_and_checks": ["Each value is from VASP's force constants in that method, our T-matrix for one defect, and phono3py's Boltzmann equation, with our own sum over the three lowest branches. HSE06 and PBEsol take part of their force constants from r²SCAN, so the three aren't independent. Scattering by free carriers is left out, and for dopants that give them the measured added resistivity is typically four times r²SCAN's. For other impurities r²SCAN's is typically off by a factor of 1.6, either way. Both missed our pass mark of 1.5."], "members": [{"member": "α-Ga2O3", "r²SCAN": 72.0, "HSE06": 77.0, "PBEsol": 83.0}, {"member": "β-Ga2O3", "note": "It's at 4i (0.3412, 0, 0.1853).", "r²SCAN": 65.0, "HSE06": 66.0, "PBEsol": 76.0}], "agreement": {"margin": 2.0, "all methods": {"on_each_member's_sign": {"agree": 2, "disagree": 0}, "on_each_pair's_order": {"agree": 1, "disagree": 0}}, "HSE06 against r²SCAN": {"on_each_member's_sign": {"agree": 2, "disagree": 0}, "on_each_pair's_order": {"agree": 1, "disagree": 0}, "mean_difference": 3.0, "mean_absolute_difference_as_percent_of_the_mean_size": 4.4, "mean_absolute_difference_in_changes_between_members_as_percent_of_their_mean_size": 57.1}, "PBEsol against r²SCAN": {"on_each_member's_sign": {"agree": 2, "disagree": 0}, "on_each_pair's_order": {"agree": 1, "disagree": 0}, "mean_difference": 11.0, "mean_absolute_difference_as_percent_of_the_mean_size": 16.1, "mean_absolute_difference_in_changes_between_members_as_percent_of_their_mean_size": 0.0}}}]}